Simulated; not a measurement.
{"formula": "Zr2Ga", "space_group": "I4/mcm", "property": "relaxed structure and ground state", "method": {"name": "PBE0", "program": "dft", "in_general": "The crystal is relaxed with density functional theory in a plane-wave PAW code, using PBE0, a hybrid functional with a quarter of exact exchange, with spin. DFT starts from a learned potential's guess (PET-MAD or PET-OMat) where that lies near the starting structure, and from the starting structure too where the guess goes far. A few collinear magnetic orders are tried wherever a moment survives, and the relaxation keeps the starting symmetry unless such an order lowers it. All this is at 0 K, for perfectly ordered crystals, without zero-point energy, spin–orbit coupling, a Hubbard U or long-range dispersion forces. Here r²SCAN relaxes each crystal first and searches its magnetic orders. PBE0 then relaxes it again on a coarser k-mesh, and its energy is corrected to the usual mesh by the change that r²SCAN shows between the two. In HSE06, where we tested it, that leaves an error of about 2 meV per atom in an insulator, and up to 20 in a metal. Where both functionals give a crystal no moments and a gap of over 0.15 eV, and r²SCAN shows that the coarser mesh displaces its structure, that is corrected in the same way."}, "notes": ["PBE0 began from r²SCAN's result, and ran on a coarser k-mesh. Its energy is corrected to the usual mesh by the change that r²SCAN shows between the two, which in a metal leaves it uncertain by 5 to 20 meV per atom."], "values": {"volume_Å3_per_atom": 20.33, "density_g_per_cm3": 6.87, "formation_energy_eV_per_atom": -0.526, "band_gap_eV": 0.0, "magnetic_order": "none"}, "structure": {"cell": {"a": 6.709, "c": 5.42}, "sites": [["Zr", "8h", 0.1538, 0.6538, 0], ["Ga", "4a", 0, 0, 0.25]], "relaxed_in": "PBE0", "starting_structure": "a measured one from the Crystallography Open Database", "before_relaxation": {"space_group": "I4/mcm", "cell": {"a": 6.708, "c": 5.437}, "sites": [["Zr", "8h", 0.1543, 0.6543, 0], ["Ga", "4a", 0, 0, 0.25]]}}, "measured": ["Measured at an unlisted temperature: a = 6.708 Å and c = 5.437 Å (Havinga et al., Journal of the Less-Common Metals 27, 169, 1972; COD 1524521). The relaxed volume is 0.3% smaller. In the measured cell, the relaxed fractional coordinates put every atom within 0.01 Å of its measured place."], "notes_on_the_results": {"notes": ["Relaxed Zr₂Ga: space group I4/mcm, 6 atoms in the primitive cell, 20.33 Å³ per atom, 6.87 g/cm³", "Neighbours: Zr has 4 Ga at 2.88 Å and 11 Zr at 2.92 to 3.59 Å. Ga has 2 Ga at 2.71 Å and 8 Zr at 2.88 Å.", "Formation energy: −0.526 eV per atom, from hcp Zr (space group P6_3/mmc) and α-Ga (space group Cmce).", "Magnetism: no moments. No lower state with moments came from a search in r²SCAN.", "r²SCAN had relaxed the crystal to 20.35 Å³ per atom.", "Band gap (PBE0): none, so it is a metal."]}, "run_times": {"this_calculation": ["r²SCAN single point, 13 runs: from 3 s (6 atoms, 256 k-points, light settings) to 25 s (6 atoms, 256 k-points, spin-polarised, light settings) on 4 vCPUs, summing to 2.1 min.", "r²SCAN relaxation (6 atoms, 7×7×7 k-mesh, 7 steps): 12 s on 4 vCPUs (AMD EPYC).", "r²SCAN relaxation (6 atoms, 9×9×9 k-mesh, 4 steps): 7 s on 16 vCPUs (AMD EPYC).", "PBE0 relaxation (6 atoms, 5×5×5 k-mesh, 4 steps): 3.8 min on 16 vCPUs (Intel Xeon).", "Together these used 72 vCPU-minutes."]}}